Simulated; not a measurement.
{"formula": "TbAc2InO6", "space_group": "P2_1/c", "property": "band gap", "method": {"name": "HSE06, without phonons or spin–orbit coupling, but for the values that name the coupling", "program": "our DFT code"}, "notes": ["Real 4f levels can lie within the gap, and absorb light below it.", "Coordinates of k are in the reciprocal axes of the conventional cell.", "The remaining notes are on the crystal's structure and ground state.", "Tb is calculated as trivalent, with its 4f electrons held in the core, so their moment and levels are left out. Its PAW file is pslibrary's, regenerated with an added f projector that was set by agreement with VASP.", "The ground state's values with spin–orbit coupling are our DFT code's without it, plus the changes that VASP finds in r²SCAN, since our DFT code can't add it with our PAW files that hold 4f electrons in the core."], "values": {"band_gap_eV": 5.07, "gap_type": "indirect", "valence_top_at": "zone-boundary point k = (0.5, 0, 0)", "conduction_bottom_at": "Γ", "least_direct_gap_eV": 5.46, "least_direct_gap_at": "Γ", "band_gap_with_spin_orbit_eV": 5.03, "least_direct_gap_with_spin_orbit_eV": 5.39}, "structure": {"cell": {"a": 5.95, "b": 6.109, "c": 10.355, "beta": 124.74}, "sites": [["Tb", "2a", 0, 0, 0], ["In", "2d", 0.5, 0, 0.5], ["Ac", "4e", 0.2635, 0.0475, 0.7505], ["O", "4e", 0.149, 0.0405, 0.2547], ["O", "4e", 0.263, 0.699, 0.0565], ["O", "4e", 0.3606, 0.2058, 0.0566]], "relaxed_in": "r²SCAN", "starting_structure": "a calculated one from the Alexandria database"}, "ground_state": {"method": "r²SCAN", "program": "our DFT code", "energy_above_hull_meV_per_atom": 3, "band_gap_eV": 4.24, "band_gap_with_spin_orbit_eV": 4.2, "magnetic_order_without_4f_moments": "none"}, "notes_on_the_results": {"notes": ["The gap with spin–orbit coupling is HSE06's, less the 0.04 eV that the coupling takes from the gap in VASP's r²SCAN on this structure. That is only an estimate. The least direct gap with it is estimated in the same way. The coupling can't be added in our DFT code, since our PAW files with 4f electrons in the core are only scalar-relativistic.", "The remaining notes are on the crystal's structure and ground state.", "Tb's filled 4f level can really lie above the anions' bands, and narrow the gap greatly. Tb₂O₃'s measured optical gap is 3.8 eV (quoted by Gillen et al., arXiv:1208.0503), while in our test HSE06 gave 5.1 with Tb's 4f shell frozen."], "on_the_method": {"known_error": "In our tests on crystals other than halides to which it gave 4 to 6 eV, HSE06 missed 14 measured band gaps by 0.4 eV on average, nearly always too narrow, and 28 edges of absorption by as much, either way."}}, "run_times": {"this_property": ["Our DFT code, HSE06 single point with band energies (20 atoms, 24 k-points, bands at 5 k-points): 5.1 min on 32 vCPUs (Intel Xeon)."]}}